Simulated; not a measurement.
{"formula": "Au4Sn2GeBi", "space_group": "I4/mmm", "property": "relaxed structure and formation energy", "method": {"name": "r²SCAN", "program": "our DFT code", "known_error": "On alloys and other crystals with few anions or none in our tests, it missed measured formation enthalpies by 0.05 eV per atom and volumes by 1.5% on average. Its competing phases and elements may have used any of our builds. Put on one zero, their energies agreed within 0.13 meV per atom in nine of ten, but about one magnetic run in fifty ended in another state."}, "notes": ["A learned potential took the relaxation's first steps, and DFT finished it. No distortion of lower symmetry was looked for, except any that an order of spins or orbitals brings, so the crystal may be unstable against one.", "The values with spin–orbit coupling rest on a further run, with no atom moved. All the others leave it out. In our tests on six compounds, our DFT code and VASP differed by 0.01 eV per atom on average in the coupling's effect on the formation energy.", "The hull is built from a list of measured and predicted phases of these elements, in the same method. Most of those were relaxed by a learned potential and then loosely by DFT, which in a few left the potential's cell as it was.", "In our tests the cohesive energies of 22 transition metals missed by 0.4 eV per atom on average, and a compound carries its elements' errors in proportion.", "Without spin–orbit coupling, which lowers free atoms of Tl, Pb, Bi and Po, the cohesive energy is too high.", "The states at the Fermi level are averaged over about 0.1 eV.", "A label such as Au1 counts that element's sites, in the structure's order.", "Our list of phases has no other structure of this formula, so none was compared.", "r²SCAN puts grey tin, the reference for Sn, about 0.1 eV per atom too far below white tin, the metal (against the real difference in Mehl et al., arXiv:2010.07168). So a metal's formation energy can be about 0.1 eV too high for each Sn atom, as our fit to measured intermetallics also finds, with a wide scatter. That changes its energy above the hull only where elemental Sn is a competing phase."], "structure": {"cell": {"a": 5.699, "c": 11.253}, "sites": [["Au", "4c", 0, 0.5, 0], ["Au", "4e", 0, 0, 0.2317], ["Sn", "4d", 0, 0.5, 0.25], ["Ge", "2a", 0, 0, 0], ["Bi", "2b", 0, 0, 0.5]], "relaxed_in": "r²SCAN", "before_relaxation": {"source": "a calculated one from the Alexandria database", "space_group": "Fmmm", "cell": {"a": 7.648, "b": 8.728, "c": 11.302}, "sites": [["Au", "8e", 0.25, 0.25, 0], ["Au", "8i", 0, 0, 0.2329], ["Sn", "8f", 0.25, 0.25, 0.25], ["Ge", "4a", 0, 0, 0], ["Bi", "4b", 0, 0, 0.5]]}}, "values": {"formation_energy_eV_per_atom": 0.021, "energy_above_hull_meV_per_atom": 91, "cohesive_energy_eV_per_atom": 3.28, "band_gap_eV": 0.0, "states_at_fermi_level_per_eV_per_atom": 0.44, "unenhanced_sommerfeld_coefficient_mJ_per_K2_per_mol_of_atoms": 1.04, "density_g_per_cm3": 11.87, "volume_Å3_per_atom": 22.84, "magnetic_order": "none", "formation_energy_with_spin_orbit_eV_per_atom": 0.038, "band_gap_with_spin_orbit_eV": 0.0, "states_at_fermi_level_with_spin_orbit_per_eV_per_atom": 0.45, "dimensions_of_bonding": 3, "is_polar": false, "nearest_neighbours_Å": {"Au–Ge": 2.61, "Au–Sn": 2.81, "Au–Bi": 2.85}, "neighbours": {"Au1": "2 Sn at 2.81 Å, 2 Ge at 2.85 Å and 2 Bi at 2.85 Å", "Au2": "1 Ge at 2.61 Å, 4 Sn at 2.86 Å and 1 Bi at 3.02 Å", "Sn": "6 Au (2 at 2.81 and 4 at 2.86 Å) [octahedron, angles 86 to 94°]", "Ge": "6 Au (2 at 2.61 and 4 at 2.85 Å) [octahedron]", "Bi": "6 Au (4 at 2.85 and 2 at 3.02 Å) [octahedron]"}, "shortest_distances_of_other_pairs_Å": {"Au–Au": 3.86}, "lowest_mixture_of_other_formulas": [{"formula": "Au2SnBi", "space_group": "Pmmn", "share_of_atoms": 0.5, "formation_energy_eV_per_atom": -0.075, "structure_is_from": "Alexandria"}, {"formula": "AuSn", "space_group": "P6_3/mmc", "share_of_atoms": 0.25, "formation_energy_eV_per_atom": -0.13, "structure_is_from": "the Materials Project"}, {"formula": "Au", "share_of_atoms": 0.125}, {"formula": "Ge", "share_of_atoms": 0.125}], "energy_above_that_mixture_meV_per_atom": 91}, "notes_on_the_results": {"notes": ["The crystal's relaxation began in space group Fmmm with 8 atoms in the primitive cell, and ended within 0.03 Å of the higher symmetry of space group I4/mmm.", "The formation energy is relative to fcc Au, grey Sn, diamond Ge and rhombohedral Bi.", "No lower state came from starting with parallel spins."]}, "run_times": {"relaxation_and_ground_state": ["The learned potential PET-MAD, first guess at the structure, which DFT may not use (8 atoms): 17 s on 4 vCPUs (AMD EPYC).", "Our DFT code, r²SCAN single point, 4 runs (8 atoms): from 10 s (6×6×6 k-mesh, light settings) to 17 s (6×6×6 k-mesh, spin-polarised, light settings) on 4 vCPUs, summing to 55 s.", "Our DFT code, r²SCAN relaxation, 2 runs (8 atoms): 14 s (200 k-points, 7 steps) and 16 s (432 k-points, 5 steps) on 16 vCPUs (AMD EPYC).", "Our DFT code, r²SCAN single point with band energies (8 atoms, 245 k-points, bands at 183 k-points): 14 s on 16 vCPUs (AMD EPYC).", "Our DFT code, r²SCAN single point with density of states (8 atoms, 5×5×5 k-mesh, 10×10×10 k-mesh for the density of states): 9 s on 16 vCPUs (AMD EPYC).", "Our DFT code, r²SCAN+SOC single point with density of states (8 atoms, 5×5×5 k-mesh, 10×10×10 k-mesh for the density of states): 23 s on 16 vCPUs (AMD EPYC).", "Together these used 25 vCPU-minutes."]}}